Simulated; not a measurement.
{"film": "amorphous In–Ga oxide (In:Ga = 1:5)", "defect": "one added H", "series": "Added H atoms in amorphous In–Ga oxide (In:Ga = 1:5), from site to site", "method": "Plane-wave PAW DFT in our DFT code, at the one k-point (¼, ¼, ¼) and at the film's own fixed lattice. r²SCAN found the structures, with the middle of a smooth cutoff at 330 eV in the searches and then at 540 eV. HSE06, DD-PBE0 and HISS are single points at those structures, at 510 eV. DD-PBE0 has 1/ε∞ = 0.298 of exact exchange, by the film's calculated ε∞, and HISS is a double range-separated hybrid. An even number of electrons was relaxed without spin, and then tested for a lower magnetic state in r²SCAN, but in the hybrids only at saddles with a narrow gap. \"HSE06, relaxed\" is no single point, but has each structure converged again in HSE06. At each charge DFT relaxed starting structures about the site, and for a full shell that stayed there a learned potential proposed more. The lowest form at the site was taken, which needn't be the lowest in the cell. Where hops were searched, it then settled, step by step, into any lower minimum that it reaches with its electrons kept, either over less than 0.2 eV or, if that minimum is no hop away, by a way no higher than its lowest hop. Values are for the settled form unless they say otherwise. H was searched throughout one sphere, of radius 3.5 Å about an O, so its forms lie at different places. At +1 it's a hydroxyl. At −1 it was searched as H⁻ on metal, and separately as a hydroxyl beside two electrons that metals trap within 4.2 Å of the H, and a level takes the lower of those in each method unless it says otherwise. That second search mostly began by drawing two metals together as the O between them made way. It had no learned potential, hops or settling, so how fast its form arises is unknown, and charge 0 wasn't started from it. A formation energy has the Fermi level at the conduction edge, counts O from ½O₂ and H from ½H₂ at rest, and has Kumagai and Oba's correction for a charge's images. A level (q/q′) is the Fermi level at which those charges tie. Levels are counted from the same method's conduction edge in the perfect cell, with its atoms at rest, so a negative one is in the gap and a positive one in the band. That edge is at Γ, from a 2×2×2 mesh. Electrons that spread over more than a quarter of the atoms are the band's, and give no value. Atoms' shares and charges, lengths and harmonic wavenumbers are r²SCAN's. A free energy adds the ideal gas and three modes for each atom that comes or goes, and no other change in the film's vibrations or edges. To see whether the glass itself had relaxed, each full shell's form was undone, with any missing O put back in the best of up to 25 holes. A form one hop away wasn't, and may include such a gain. It's the end of one of the lowest few hops, and others may end lower. In, Ga and Zn count as bonded to O within 2.65, 2.35 and 2.5 Å, and to H within 2.45, 2.2 and 2.25. A bond to O is broken or made if it passes that by 0.15 Å on both sides. Coordinates are in Å from the O, the vacant site, the H or the middle of two H.", "film's_making": "The film is modelled by 8 cubic, periodic and stoichiometric cells of 180 atoms, with no surface and no hydrogen of their own. A learned potential cooled each from a melt, at 10 K/ps from 1,900 to 700 K, at no pressure. r²SCAN relaxed the cells to zero pressure, though a cube keeps a shear stress of about 1 GPa, and aged them: it put a vacancy (neutral, and +2) or a proton at each O, or a hydride beside each metal atom, relaxed, undid that and relaxed again, and kept any form that was over 0.04 eV lower with no O–O or metal–metal bond. A wider search can still find lower ones. A sputtered or ALD film isn't made so, and its structure may differ.", "known_errors": "At 34 sites r²SCAN's search was repeated with twice the effort and another seed. Of their 60 forms, 49 kept their energy within 0.05 eV. Seven came out lower, by up to 0.4 eV (about 30% of r²SCAN's gap), and four higher, by up to 0.75. Forms in five compositions were relaxed again in cells eight times as large, in r²SCAN at the lower cutoff and with no new search. Some bare vacancies then gave their electrons to the band, and fell by 0.4 to 1.5 eV (30% of r²SCAN's gap or more), so the small cell can hold forms that a film wouldn't. They were all three neutral ones whose filled level lay within 0.3 eV of the conduction edge, three of 13 from there to 0.7, and seven of nine at +1 within 0.6, but none of 13 deeper forms. With electrons kept at the defect, 39 levels moved by 0.05 eV (root mean square; 4% of that gap), and 81 formation energies by 0.06, but 20 others, in which more than five atoms move over 0.5 Å, by 0.18 (15%). At the same structures, 16 r²SCAN levels differed in VASP by 0.04 eV, and 40 formation energies by 0.07 (root mean squares; 3 and 5% of the gap). From each method's conduction edge, 29 levels lay on average 0.57 eV higher in r²SCAN than in the RPA with G₀W₀'s edge, and 0.40 higher in HSE06 (19 and 14% of G₀W₀'s gap). DD-PBE0's and HISS's differed from the RPA's by 2 and 5% of it (root mean squares), though their gaps are 17% wider. Those tests were made before the hydroxyl was searched at −1. With about twice the starts its energy stayed within 0.05 eV at 17 of 24 sites, fell at six, by up to 0.3 eV (about 25% of r²SCAN's gap), and rose at one, by 0.4. A site then also starts from the whole cell's other minima, which lowered about one in eight, by a median of 0.3 eV and up to 1.2. Others may be missed by as much. In cells eight times as large, 20 forms with two electrons trapped beside one H were relaxed again too. Five of the nine whose filled level lay over r²SCAN's conduction edge or within 0.3 eV of it gave them to the band, but none of 11 deeper ones. With their electrons kept, their levels moved by 0.05 eV (root mean square; 3% of r²SCAN's gap). With the hydroxyl, 13 r²SCAN levels differed in VASP by 0.02 eV (2% of the gap), and 11 lay on average 0.57 eV over the RPA's, HSE06's 0.36 over, DD-PBE0's 0.04 under and HISS's 0.06 over (19, 12, 1 and 2% of G₀W₀'s gap). The correction for images puts its whole charge at the H, which by a model of two point charges lowers its level by about 0.02 eV.", "lab_check": "We found no measured thermodynamic level or formation energy of this defect in an amorphous film, so those and their trends with composition are unchecked. r²SCAN and HSE06 make H a shallow donor in crystalline ZnO, In₂O₃ and β-Ga₂O₃, as H or muonium is observed to be, while DD-PBE0 and HISS put its (+1/−1) level 0.3 eV under β-Ga₂O₃'s conduction edge. In dense amorphous InGaZnO₄ each method makes the lowest H⁺ stabler than the lowest H⁻ up to the conduction edge, in all eight cells, and in HSE06 no neutral atom was stable at any of 58 sites, as measured carriers and muons imply. A hydroxyl beside two trapped electrons, which was searched after that check, is stabler than the cell's lowest H⁺ at the edge in one of them in DD-PBE0 and HISS, and in none in r²SCAN or HSE06. With no bar set, H⁻'s filled level there (at the 50 or so sites where it stood out from the valence band) was on average 27% shallower in HSE06 than a measured state that grows with H but may be OH's, and 3 to 6% deeper in HISS and DD-PBE0. Five of hydrogen's harmonic wavenumbers in crystalline ZnO and In₂O₃ were 5.3% from measured ones in r²SCAN (root mean square, with the stretches' anharmonicity taken out), which just misses our bar of 5%. HSE06's gap of amorphous InGaZnO₄ is 21% under measured ones, and DD-PBE0's and HISS's are 8 to 9% over.", "cell": {"atoms": "In12 Ga60 O108", "side_Å": 13.06, "film's_density_g/cm³": 5.5}, "site": "cell 3, site 161, an O that was chosen at random, apart from its cell's others", "cell's_gap_eV": {"r²SCAN": 2.07, "HSE06": 3.22, "DD-PBE0": 4.42, "HISS": 4.27, "HSE06, relaxed": 3.26}, "calculated_static_permittivity_in_the_correction": 11.8, "charges": [{"charge": "+1", "starting_structures": "62, of which 17 went to another place or bonding", "hydrogen_is": "a hydroxyl", "hydrogen": [{"nearest_O_Å": 1.019, "next_O_Å": 1.54, "between_those_O_Å": 2.56, "nearest_O's_metals": "Ga at 1.85 Å (4 O), In at 2.12 Å (6 O)", "Bader_charge_e": 0.63}], "from_the_chosen_site_Å": 3.91, "film's_change": {"furthest_move": "Ga by 0.76 Å", "move_over_0.5_Å": "1 Ga and 1 O", "bonds_broken": "1 Ga–O", "bonds_made": "1 Ga–O"}, "atoms_within_3.5_Å_xyz": "H 0.00 0.00 0.00; O -0.87 0.53 0.08; O 1.37 -0.69 -0.16; Ga -1.24 1.35 -1.54; Ga 1.72 0.08 -1.77; In -0.91 0.87 2.17; O 0.21 -1.04 2.40; O -0.79 -2.51 -0.28; Ga 1.06 -2.43 0.24; O 0.05 0.54 -2.61; O 1.34 1.43 1.81; O 2.49 1.69 -1.28; Ga 1.76 -0.06 2.80; Ga 2.54 2.06 0.56; Ga -2.32 -2.37 0.77", "H's_wavenumbers_cm⁻¹": [2652, 1414, 967], "formation_energy_eV": {"r²SCAN": -1.23, "HSE06": -1.06, "DD-PBE0": -0.59, "HISS": -0.76, "HSE06, relaxed": -1.03}, "of_which_the_images'_correction_in_r²SCAN_eV": 0.11, "to_add_for_a_free_energy_eV": {"for its H, against 0.05 bar of H₂": {"100 °C": 0.43}}}, {"charge": "0", "searched_without": "any start from the hydroxyl beside trapped electrons, which with one electron may be a form too, and the lowest", "starting_structures": "2, of which 1 trapped their charge elsewhere in the film and 1 gave electrons to the conduction band", "no_form": "r²SCAN found none here, and the hybrids weren't tried."}, {"charge": "−1", "searched_as": "H⁻ on metal", "starting_structures": "45, of which 14 went to another place or bonding and 8 gave electrons to the conduction band", "hydrogen_is": "H on metal", "hydrogen": [{"nearest_O_Å": 2.333, "its_metals": "Ga at 1.53 Å (3 O)", "Bader_charge_e": -0.36}], "from_the_chosen_site_Å": 3.03, "film's_change": {"furthest_move": "O by 1.39 Å", "move_over_0.5_Å": "8 O and 5 Ga", "bonds_broken": "4 Ga–O", "bonds_made": "1 In–O and 4 Ga–O"}, "atoms_within_3.5_Å_xyz": "H 0.00 0.00 0.00; Ga -1.20 -0.01 0.96; O 2.13 0.87 -0.39; Ga 1.09 1.87 -1.58; O -1.62 -1.83 1.27; O -0.69 0.80 2.60; O -2.81 0.31 0.13; O 1.35 -2.48 0.28; O -0.81 -0.17 -2.75; Ga -0.40 -2.84 0.32; O -0.72 2.23 -1.75; O 0.38 2.96 0.68; O -1.00 -2.53 -1.41; In -2.56 -0.88 -1.74; Ga 2.80 1.31 1.28; Ga 0.18 2.46 2.46", "H's_wavenumbers_cm⁻¹": [2065, 646, 622], "highest_filled_Kohn–Sham_level_with_over_8%_on_H,_where_near_or_over_the_valence_edge_eV": {"HISS": -4.12}, "formation_energy_eV": {"r²SCAN": 0.86, "HSE06": 0.72, "DD-PBE0": 0.21, "HISS": 0.34, "HSE06, relaxed": 0.68}, "of_which_the_images'_correction_in_r²SCAN_eV": 0.09}, {"charge": "−1", "searched_as": "a hydroxyl beside two trapped electrons", "starting_structures": "98, of which 28 gave electrons to the conduction band, 28 went to another place or bonding and 6 trapped their charge elsewhere in the film", "hydrogen_is": "a hydroxyl", "hydrogen": [{"nearest_O_Å": 0.973, "next_O_Å": 1.9, "between_those_O_Å": 2.45, "nearest_O's_metals": "Ga at 2.02 Å (5 O), Ga at 2.03 Å (5 O)", "Bader_charge_e": 0.59}], "trapped_electrons": {"of_the_highest_filled_level": "Ga with 3 O has 20% (and gains 0.59 e), Ga with 3 O has 20% (and gains 0.60 e)", "closest_of_those_metals": "Ga–Ga at 2.41 Å, against 3.05 in the perfect film"}, "from_the_chosen_site_Å": 2.73, "film's_change": {"furthest_move": "O by 3.06 Å", "move_over_0.5_Å": "5 O and 1 Ga", "bonds_broken": "1 In–O and 5 Ga–O", "bonds_made": "1 In–O and 7 Ga–O"}, "atoms_within_3.5_Å_xyz": "H 0.00 0.00 0.00; O -0.03 0.96 0.15; O -1.00 -0.99 1.28; Ga -1.61 0.85 1.43; O 0.38 -2.10 -1.17; Ga -1.02 1.91 -1.33; Ga 2.22 0.89 0.97; Ga -1.20 -1.52 -1.81; O -1.68 0.27 -2.11; O 2.68 -0.60 -0.19; Ga 0.27 -1.31 2.53; O 1.35 0.23 2.63; Ga 2.07 -1.42 -1.79; O 1.12 -0.20 -2.87; O -2.31 2.07 0.12; O 0.63 2.83 -1.58; O 1.32 -2.61 1.74; O -2.40 -2.33 -0.70; Ga -2.72 -1.88 1.08", "H's_wavenumbers_cm⁻¹": [3586, 1001, 777], "trapped_electrons'_Kohn–Sham_level_eV": {"r²SCAN": -1.04, "HSE06": -1.78, "DD-PBE0": -2.85, "HISS": -2.45, "HSE06, relaxed": -1.87}, "formation_energy_eV": {"r²SCAN": 0.88, "HSE06": 0.62, "DD-PBE0": 0.14, "HISS": 0.34, "HSE06, relaxed": 0.59}, "of_which_the_images'_correction_in_r²SCAN_eV": 0.11, "relaxed_at_+1,_in_r²SCAN_at_the_lower_cutoff": {"over_the_form_given_at_+1_eV": 0.87, "film's_furthest_atom_from_its_first_place_Å": 0.97}}], "level_(+1/−1)_from_the_conduction_edge_eV": {"r²SCAN": 1.04, "HSE06": 0.84, "DD-PBE0": 0.37, "HISS": 0.55, "HSE06, relaxed": 0.81}, "that_level_with_each_form_at_−1_eV": {"searched as H⁻ on metal": {"r²SCAN": 1.04, "HSE06": 0.89, "DD-PBE0": 0.4, "HISS": 0.55, "HSE06, relaxed": 0.85}, "searched as a hydroxyl beside two trapped electrons": {"r²SCAN": 1.06, "HSE06": 0.84, "DD-PBE0": 0.37, "HISS": 0.55, "HSE06, relaxed": 0.81}}, "stable_charge_at_the_conduction_edge,_before_any_hop": {"r²SCAN": "+1", "HSE06": "+1", "DD-PBE0": "+1", "HISS": "+1", "HSE06, relaxed": "+1"}, "those_methods_agree_on_it": true, "notes": ["At charge +1, it settled outside the places or the bonding that were searched, and the values are for where it went.", "In the first form at −1, the film doesn't go back once the defect is undone, but in r²SCAN stays 1.59 eV over where it began.", "In the second form at −1, the film doesn't go back once the defect is undone, but in r²SCAN stays 1.68 eV over where it began."], "note_on_the_runs": "A run of rough relaxations has up to four, with the time of all and the steps of the longest.", "run_times": ["rough r²SCAN relaxations of a search, in our DFT code, 62 runs (180 to 181 atoms): 75 to 3,471 s each on 4 vCPUs (AMD EPYC, Intel Xeon).", "relaxations with a learned potential, and not DFT, 2 runs (181 atoms): 8 s each on one shared H100.", "r²SCAN relaxation and single point, in our DFT code, 7 runs (180 to 181 atoms): 176 to 558 s each on 8 vCPUs (AMD EPYC, Intel Xeon).", "single points in HSE06, DD-PBE0, HISS, with the search for lower states, in our DFT code, 4 runs (180 to 181 atoms): 43 to 54 s each on one H100.", "HSE06 relaxation and single point, in our DFT code, 4 runs (180 to 181 atoms): 23 to 38 s each on one H100.", "r²SCAN force constants by finite differences, in our DFT code, 3 runs (181 atoms): 315 to 526 s each on 8 vCPUs (AMD EPYC, Intel Xeon).", "the molecule H₂ in each method, in our DFT code (2 atoms): 52 s on one H200.", "single points in r²SCAN, HSE06, DD-PBE0, HISS, with the search for lower states, in our DFT code (180 atoms): 137 s on one H100.", "single points in HSE06, with the search for lower states, in our DFT code (180 atoms): 44 s on one H100."]}